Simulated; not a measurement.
{"formula": "MoO3", "space_group": "Pnma", "property": "the gap in a hybrid made for molecules, with unscreened exchange at long range", "method": {"name": "a long-range corrected hybrid, starting from the crystal as relaxed in r²SCAN+rVV10", "program": "dft", "settings": {"hybrid": "LC-wPBE"}, "run_in": "LC-ωPBE", "as_run": ["The DFT code calculated the crystal as relaxed in r²SCAN+rVV10, with no atom moved, in LC-ωPBE, which has no exact exchange at short range and 100% at long range, on PBE."], "in_general": "CAM-B3LYP (Yanai et al., 2004) and LC-ωPBE (Vydrov and Scuseria, 2006) lack a crystal's screening. Spin–orbit coupling and zero-point motion are left out. Allowing for those, in our tests CAM-B3LYP's gaps were 1 to 3 eV too wide in semiconductors and main-group oxides, and LC-ωPBE's 4 to 5, reaching 5 and 7 with partly filled d shells. CAM-B3LYP was within about 1 eV in alkali halides and alkaline-earth fluorides. The DFT code gives the levels and the moments. Our own scripts find the band edges, taking levels between the k-mesh's points from a like hybrid of shorter range."}, "notes": ["The DFT code calculated the crystal as relaxed in r²SCAN+rVV10, with no atom moved, in LC-ωPBE, which has no exact exchange at short range and 100% at long range, on PBE."], "structure": {"cell": {"a": 13.766, "b": 3.677, "c": 3.907}, "sites": [["Mo", "4c", 0.105, 0.25, 0.0779], ["O", "4c", 0.0889, 0.25, 0.5205], ["O", "4c", 0.2256, 0.25, 0.0345], ["O", "4c", 0.4338, 0.25, 0.4999]], "relaxed_in": "r²SCAN+rVV10", "starting_structure": "a measured one from the Crystallography Open Database"}, "values": {"band_gap_by_LC-ωPBE_in_eV": 8.63}, "notes_on_the_results": {"notes": ["Band gap (LC-ωPBE): 8.63 eV, indirect, from the zone-boundary point k = (0, 0.5, 0.5) to Γ. The least direct gap is 9.58 eV, at Γ. r²SCAN+rVV10's own gap is 2.32 eV, and its least direct gap is 3.19 eV. Here k is in the reciprocal axes of the conventional cell."]}, "run_times": {"this_calculation": ["LC-ωPBE single point (16 atoms, 50 k-points): 28 s on 16 vCPUs (AMD EPYC).", "The DFT code, double-range-separated hybrid single point with band energies (16 atoms, 50 k-points, bands at 5 k-points): 1.8 min on 16 vCPUs (Intel Xeon).", "Together these used 37 vCPU-minutes."]}}